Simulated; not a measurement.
{"formula": "FeNiRh", "space_group": "I4mm", "property": "relaxed structure and formation energy", "method": {"name": "r²SCAN", "program": "dft", "known_error": "On magnetic metals in our tests, it missed measured formation enthalpies by 0.08 eV per atom and volumes by 2% on average. Its competing phases and elements may have used any of our builds. Put on one zero, their energies agreed within 0.13 meV per atom in nine of ten, but about one magnetic run in fifty ended in another state."}, "notes": ["A learned potential took the relaxation's first steps, and DFT finished it. No distortion of lower symmetry was looked for, except any that an order of spins or orbitals brings, so the crystal may be unstable against one.", "The hull is built from a list of measured and predicted phases of these elements, in the same method. Most of those were relaxed by a learned potential and then loosely by DFT, which in a few left the potential's cell as it was.", "In our tests the cohesive energies of 22 transition metals missed by 0.4 eV per atom on average, and a compound carries its elements' errors in proportion.", "The states at the Fermi level are averaged over about 0.1 eV.", "The formation energy is relative to ferromagnetic bcc Fe, ferromagnetic fcc Ni and fcc Rh.", "Our list of phases has no other structure of this formula, so none was compared.", "r²SCAN puts the magnetic metals Cr, Fe and Co too low in energy beside many of their compounds, so one that has been made can seem unstable, most of all where that element is among its competing phases. In our tests, the formation energies of CoSb, Co₂P, Zr₂Co, HfCo₂, FeGe, FeSi and Cr₃Si lay about 0.1 to 0.2 eV per atom above measured ones, but those of Pt's alloys with Cr or Fe (CrPt₃, FePt, FePt₃ and Fe₃Pt) lay about as far below.", "The calculation leaves out spin–orbit coupling, which is strong on Rh, and can change or remove the moments, and with them the order and any gap.", "r²SCAN can give a metal moments that are too large, or that the real one lacks, and can choose the wrong order."], "caution": "Some of these results are doubtful; see the notes after them.", "values": {"formation_energy_eV_per_atom": -0.07, "energy_above_hull_meV_per_atom": 98, "cohesive_energy_eV_per_atom": 4.99, "band_gap_eV": 0.0, "states_at_fermi_level_per_eV_per_atom": 1.0, "unenhanced_sommerfeld_coefficient_mJ_per_K2_per_mol_of_atoms": 2.37, "density_g_per_cm3": 9.65, "volume_Å3_per_atom": 12.48, "magnetic_order": "ferromagnetic", "kind_of_order_is_decided_in_this_method": true, "net_moment_μB_per_formula_unit": 4.96, "dimensions_of_bonding": 3, "is_polar": true, "nearest_neighbours_Å": {"Fe–Ni": 2.44, "Fe–Rh": 2.53}, "neighbours": {"Fe": "4 Ni at 2.44 Å, 5 Rh (4 at 2.53 and 1 at 2.96 Å) and 4 Fe at 2.90 Å", "Ni": "4 Fe at 2.44 Å, 5 Rh (4 at 2.63 and 1 at 2.79 Å) and 4 Ni at 2.90 Å", "Rh": "5 Fe (4 at 2.53 and 1 at 2.96 Å), 5 Ni (4 at 2.63 and 1 at 2.79 Å) and 4 Rh at 2.90 Å"}, "lowest_mixture_of_other_formulas": [{"formula": "FeNi2Rh", "space_group": "P4/mmm", "share_of_atoms": 0.667, "formation_energy_eV_per_atom": -0.135, "structure_is_from": "Alexandria"}, {"formula": "FeRh", "space_group": "Pm-3m", "share_of_atoms": 0.333, "formation_energy_eV_per_atom": -0.235, "structure_is_from": "the Materials Project"}], "energy_above_that_mixture_meV_per_atom": 98}, "structure": {"cell": {"a": 2.905, "c": 8.872}, "sites": [["Fe", "2a", 0, 0, 0], ["Ni", "2a", 0, 0, 0.3521], ["Rh", "2a", 0, 0, 0.6663]], "relaxed_in": "r²SCAN", "before_relaxation": {"source": "a calculated one from the Alexandria database", "space_group": "I4mm", "cell": {"a": 2.631, "c": 10.828}, "sites": [["Fe", "2a", 0, 0, 0], ["Ni", "2a", 0, 0, 0.3447], ["Rh", "2a", 0, 0, 0.6714]]}}, "notes_on_the_results": {"notes": ["In a separate calculation of its elastic constants at 0 K, a strain lowered the structure's energy, so it came out mechanically unstable. These values are for it undistorted.", "The crystal's relaxation moved far from the starting structure."]}, "run_times": {"relaxation_and_ground_state": ["The learned potential PET-OMat, first guess at the structure, which DFT may not use (3 atoms): 6 s on 4 vCPUs (AMD EPYC).", "r²SCAN single point, 18 runs: from 5 s (3 atoms, 1,200 k-points, light settings) to 37 s (6 atoms, 576 k-points, spin-polarised, light settings) on 4 vCPUs, summing to 5.3 min.", "r²SCAN single point, 3 runs (12 atoms, spin-polarised): from 13 s (500 k-points, light settings) to 38 s (432 k-points, light settings) on 16 vCPUs, summing to 64 s.", "r²SCAN relaxation, 3 runs (spin-polarised): from 27 s (3 atoms, 972 k-points, 5 steps) to 41 s (6 atoms, 486 k-points, 6 steps) on 4 vCPUs (Intel Xeon), summing to 1.8 min.", "r²SCAN relaxation, 5 runs (spin-polarised): from 10 s (6 atoms, 512 k-points, 6 steps) to 26 s (3 atoms, 6,561 k-points, 6 steps) on 16 vCPUs (AMD EPYC), summing to 86 s.", "r²SCAN single point with band energies (3 atoms, 6,561 k-points, bands at 544 k-points, spin-polarised): 20 s on 16 vCPUs (AMD EPYC).", "Together these used 74 vCPU-minutes."]}}